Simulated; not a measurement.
{"formula": "RbMoBr6", "space_group": "C2/c", "property": "phonon spectrum", "method": {"name": "harmonic phonons by finite displacements in r²SCAN+U+rVV10", "program": "The DFT code for the forces and phonopy 4.13 for the interpolation, with our own scripts for the force constants and sums", "known_error": "In our tests of r²SCAN on magnetic insulators, mostly with a U, the highest optical frequency at Γ, without any longitudinal shift, was typically 1% from the measured one and at worst 35% (17 crystals), and the entropy, which lacks the spins' part, up to 22% too low (4)."}, "notes": ["The force constants are from frozen waves at 6 distinct wavevectors, on a superlattice that is at least 13 Å across. The softest waves were calculated again with more k-points.", "The sums over the modes are given whether or not the crystal survives to each temperature, and leave out anharmonicity, thermal expansion and the spins' part.", "An instability between the calculated wavevectors could be missed, as could a weak one to a uniform strain.", "The Debye temperature is that of a Debye spectrum with the same mean frequency, and can lie far from the usual one, which rests on the sound waves.", "Wavevectors q are in the reciprocal axes of the conventional cell.", "The remaining notes are on the crystal's structure and ground state.", "r²SCAN+U+rVV10 can choose the wrong magnetic order, or give one to a crystal that really has none."], "caution": "Some of these results are doubtful; see the notes after them.", "structure": {"cell": {"a": 10.276, "b": 8.555, "c": 11.997, "beta": 98.05}, "sites": [["Rb", "4e", 0, 0.0083, 0.25], ["Mo", "4c", 0.25, 0.25, 0], ["Br", "8f", 0.0273, 0.332, 0.9134], ["Br", "8f", 0.1752, 0.0297, 0.5166], ["Br", "8f", 0.1919, 0.3171, 0.1933]], "relaxed_in": "r²SCAN+U+rVV10 (U = 2.7 eV on Mo)", "starting_structure": "a calculated one from the Alexandria database"}, "values": {"has_imaginary_modes": null, "highest_frequency_cm-1": 262, "optical_frequencies_at_gamma_cm-1": [18, 21, 30, 33, 38, 44, 49, 51, 56, 59, 59, 60, 62, 66, 67, 78, 83, 84, 86, 89, 91, 108, 109, 109, 110, 115, 118, 118, 119, 126, 128, 129, 132, 157, 159, 163, 165, 190, 195, 203, 207, 223, 228, 228, 253], "frequencies_at_zone_boundary_cm-1": {"q = (0, 0, 1/2)": [11, 11, 14, 14, 29, 29, 36, 36, 45, 45, 54, 54, 57, 57, 60, 60, 69, 69, 79, 79, 87, 87, 91, 91, 107, 107, 111, 111, 116, 116, 119, 119, 127, 127, 131, 131, 159, 159, 163, 163, 191, 191, 205, 205, 228, 228, 248, 248], "q = (1/2, 1/2, 0)": [13, 24, 27, 27, 30, 31, 36, 42, 46, 52, 53, 56, 57, 58, 61, 67, 75, 77, 79, 80, 84, 86, 92, 94, 109, 110, 111, 113, 114, 115, 117, 119, 124, 125, 129, 132, 157, 163, 163, 170, 193, 199, 210, 223, 232, 236, 254, 256], "q = (1/2, 1/2, 1/2)": [14, 22, 25, 28, 30, 36, 36, 38, 48, 49, 55, 56, 59, 59, 61, 69, 70, 76, 76, 81, 87, 87, 87, 97, 108, 111, 112, 112, 114, 116, 117, 118, 123, 126, 128, 132, 156, 163, 164, 170, 193, 199, 208, 224, 228, 232, 256, 261], "q = (1, 0, 0)": [28, 32, 33, 34, 35, 35, 42, 44, 48, 49, 50, 54, 56, 58, 66, 72, 73, 79, 81, 82, 83, 85, 95, 99, 109, 110, 112, 112, 113, 114, 118, 118, 120, 123, 128, 130, 163, 165, 167, 172, 198, 199, 227, 229, 235, 242, 250, 262], "q = (1, 0, 1/2)": [28, 28, 31, 31, 34, 34, 41, 41, 51, 51, 54, 54, 59, 59, 70, 70, 73, 73, 83, 83, 86, 86, 95, 95, 110, 110, 112, 112, 113, 113, 118, 118, 122, 122, 129, 129, 164, 164, 169, 169, 199, 199, 229, 229, 238, 238, 256, 256]}, "dispersion_cm-1": {"(ζ, 0, 0)": {"ζ = 0": [0, 0, 0, 18, 21, 30, 33, 38, 44, 49, 51, 56, 59, 59, 60, 62, 66, 67, 78, 83, 84, 86, 89, 91, 108, 109, 109, 110, 115, 118, 118, 119, 126, 128, 129, 132, 157, 159, 163, 165, 190, 195, 203, 207, 223, 228, 228, 253], "ζ = 1/2*": [19, 20, 24, 30, 32, 33, 38, 40, 47, 50, 53, 56, 58, 59, 64, 65, 70, 75, 82, 82, 84, 87, 88, 93, 109, 109, 110, 113, 115, 116, 117, 118, 125, 125, 129, 129, 161, 162, 166, 168, 194, 194, 221, 224, 233, 237, 245, 245], "ζ = 1": [28, 32, 33, 34, 35, 35, 42, 44, 48, 49, 50, 54, 56, 58, 66, 72, 73, 79, 81, 82, 83, 85, 95, 99, 109, 110, 112, 112, 113, 114, 118, 118, 120, 123, 128, 130, 163, 165, 167, 172, 198, 199, 227, 229, 235, 242, 250, 262]}, "(0, ζ, 0)": {"ζ = 0": [0, 0, 0, 18, 21, 30, 33, 38, 44, 49, 51, 56, 59, 59, 60, 62, 66, 67, 78, 83, 84, 86, 89, 91, 108, 109, 109, 110, 115, 118, 118, 119, 126, 128, 129, 132, 157, 159, 163, 165, 190, 195, 203, 207, 223, 228, 228, 253], "ζ = 1/2*": [10, 25, 26, 27, 34, 37, 38, 39, 47, 47, 50, 53, 55, 60, 61, 66, 73, 76, 76, 86, 86, 86, 91, 93, 108, 110, 111, 111, 115, 115, 117, 117, 123, 127, 128, 130, 160, 163, 164, 165, 195, 195, 226, 231, 232, 237, 238, 250], "ζ = 1": [28, 32, 33, 34, 35, 35, 42, 44, 48, 49, 50, 54, 56, 58, 66, 72, 73, 79, 81, 82, 83, 85, 95, 99, 109, 110, 112, 112, 113, 114, 118, 118, 120, 123, 128, 130, 163, 165, 167, 172, 198, 199, 227, 229, 235, 242, 250, 262]}, "(0, 0, ζ)": {"ζ = 0": [0, 0, 0, 18, 21, 30, 33, 38, 44, 49, 51, 56, 59, 59, 60, 62, 66, 67, 78, 83, 84, 86, 89, 91, 108, 109, 109, 110, 115, 118, 118, 119, 126, 128, 129, 132, 157, 159, 163, 165, 190, 195, 203, 207, 223, 228, 228, 253], "ζ = 1/4*": [6, 7, 16, 17, 18, 31, 35, 37, 43, 48, 52, 56, 57, 58, 60, 60, 68, 69, 78, 81, 85, 87, 90, 91, 107, 108, 110, 111, 116, 117, 119, 119, 126, 128, 130, 132, 158, 159, 163, 164, 190, 193, 203, 206, 227, 228, 234, 253], "ζ = 1/2": [11, 11, 14, 14, 29, 29, 36, 36, 45, 45, 54, 54, 57, 57, 60, 60, 69, 69, 79, 79, 87, 87, 91, 91, 107, 107, 111, 111, 116, 116, 119, 119, 127, 127, 131, 131, 159, 159, 163, 163, 191, 191, 205, 205, 228, 228, 248, 248]}}, "density_of_states": {"bin_width_cm-1": 20, "percent_of_modes": [3, 12, 14, 10, 11, 17, 8, 1, 7, 4, 2, 7, 4, 0]}, "mean_frequency_cm-1": 109, "mean_frequency_by_element_cm-1": {"Rb": 75, "Mo": 169, "Br": 104}, "debye_temperature_of_the_mean_frequency_K": 208, "widest_gap_cm-1": 24, "branch_groups": [{"branches": 24, "range_cm-1": [0, 99], "kinetic_energy_percent": {"Br": 72, "Rb": 22}}, {"branches": 12, "range_cm-1": [106, 132], "kinetic_energy_percent": {"Br": 87}}, {"branches": 4, "range_cm-1": [156, 172], "kinetic_energy_percent": {"Br": 100}}, {"branches": 8, "range_cm-1": [190, 262], "kinetic_energy_percent": {"Br": 56, "Mo": 44}}], "zero_point_energy_meV_per_atom": 20.2, "vibrational_free_energy_meV_per_atom": {"50 K": 18, "100 K": 9, "200 K": -22, "298 K": -65, "600 K": -241, "1000 K": -534}, "vibrational_entropy_J_per_K_mol_atoms": {"50 K": 10.5, "100 K": 22.1, "200 K": 37.2, "298 K": 46.7, "600 K": 63.9, "1000 K": 76.6}, "isochoric_heat_capacity_J_per_K_mol_atoms": {"50 K": 13.2, "100 K": 19.9, "200 K": 23.4, "298 K": 24.2, "600 K": 24.8, "1000 K": 24.9}, "isochoric_specific_heat_at_298_K_J_per_g_K": 0.293, "mean_on_site_force_constant_N_per_m": {"Rb": 32, "Mo": 201, "Br": 68}, "rms_displacement_along_one_axis_at_298_K_Å": null, "rms_displacement_along_one_axis_at_0_K_Å": null, "rms_displacement_by_axis_at_298_K_Å": null}, "ground_state": {"method": "r²SCAN+U+rVV10", "program": "dft", "energy_above_hull_meV_per_atom": 112, "magnetic_order": "ferromagnetic", "kind_of_order_is_decided_in_this_method": false}, "notes_on_the_results": {"notes": ["With so small a gap the electrons are smeared by 0.15 eV, as a metal's are, which can put some of them across it.", "The band gap in r²SCAN+U+rVV10 is too small for Born charges, so the LO–TO splitting is left out near Γ, and the top of each band of modes may be too low. So may the highest frequency, and any gap between the bands may be too wide or not be real.", "No mode is imaginary at the wavevectors that were calculated. Between them the interpolation dips to 6i cm⁻¹ in a few modes, which is probably its own error. Calculated directly at q = (0, 1/3, 0), where it gave 6i, the lowest mode is 12 cm⁻¹.", "The zone's boundary is listed only where a wave doubles the cell. The softest mode there has 71% of its kinetic energy on Br, 16% on Rb and 13% on Mo.", "The displacements are unsettled and may be far off, and the sums at 50 to 200 K are less sure than the rest, since they rest on the longest waves, which the interpolation makes too soft.", "A mode at Γ or on the zone's boundary is too soft, beside the calculation's noise, to be sure of its frequency or that it's real.", "The forces are those of its calculated ferromagnetic order at 0 K.", "The dispersion's lines are in the reciprocal axes of the conventional cell, and run from Γ up to the wave that doubles the primitive cell. A point with * is interpolated, which is least sure for the lowest branches, and can make a real mode imaginary. Here the interpolation may well make the lowest modes too soft. Without the LO–TO splitting, its longitudinal modes may be too low at ζ = 0, and any interpolated point is less sure.", "The remaining notes are on the crystal's structure and ground state.", "The magnetic order is undecided, since the lowest states are too close to rank with confidence.", "The gap in r²SCAN+U+rVV10 may be too narrow, but a U on Mo or W can also open a gap in a crystal that is really a metal."]}, "run_times": {"this_property": ["r²SCAN+U+rVV10 single point, 156 runs (spin-polarised): from 42 s (16 atoms, 128 k-points) to 21 min (32 atoms, 128 k-points) on 16 vCPUs, summing to 12 h.", "r²SCAN+U+rVV10 single point, 13 runs (96 atoms, 16 k-points, spin-polarised): 3.8 to 15 min each on 32 vCPUs (Intel Xeon), summing to 91 min.", "phonopy, phonon spectrum and thermal properties from given force constants (16 atoms): 2 s on 4 vCPUs (AMD EPYC).", "phonopy, phonon density of states from given force constants (16 atoms): 1 s on 4 vCPUs (AMD EPYC).", "phonopy, phonon dispersion from given force constants (16 atoms): 2 s on 4 vCPUs (AMD EPYC).", "Together these used 237 vCPU-hours."]}}